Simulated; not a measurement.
{"formula": "Cs2LiMoCl6", "space_group": "R-3m", "property": "refractive index and optical absorption", "method": {"name": "r²SCAN+U+rVV10 by independent particles, moved to HSE06's gap, without excitons, local fields, phonons or spin–orbit coupling", "program": "dft", "known_error": "We have no test on magnets, and in our tests on 54 other crystals with direct gaps over 1.2 eV, it missed the refractive index measured below the gap by 3% on average."}, "notes": ["In a magnet one shift for all transitions is crude, and those within an ion's own shell, which colour many such crystals, are missing.", "The onsets share the error of HSE06's gap. In our one test on a magnet of a 4d or 5d metal HSE06's gap was about 2 eV wider than the measured one, and in 44 magnetic insulators of 3d metals it missed by 0.7 eV on average.", "The remaining notes are on the crystal's structure and ground state.", "r²SCAN+U+rVV10 can choose the wrong magnetic order, or give one to a crystal that really has none."], "caution": "Some of these results are doubtful; see the notes after them.", "values": {"refractive_index_at_long_wavelengths": 1.84, "electronic_permittivity": 3.37, "refractive_index_at_589_nm": 1.88, "refractive_index_at_589_nm_by_polarisation": {"across c": 1.87, "along c": 1.88}, "birefringence_at_long_wavelengths": 0.009, "birefringence_at_589_nm": 0.011, "abbe_number": 29, "onset_of_direct_absorption_at_1_per_μm_eV": 3.83, "onset_above_band_gap_eV": 0.21, "onset_of_direct_absorption_at_10_per_μm_eV": 5.0, "direct_absorption_at_589_nm_per_μm": 0, "efficiency_of_an_ideal_solar_cell_0.5_μm_thick_by_direct_absorption_percent": 0.2}, "structure": {"cell": {"a": 7.203, "c": 35.602}, "sites": [["Cs", "6c", 0, 0, 0.1258], ["Cs", "6c", 0, 0, 0.2902], ["Li", "6c", 0, 0, 0.4121], ["Mo", "3a", 0, 0, 0], ["Mo", "3b", 0, 0, 0.5], ["Cl", "18h", 0.1586, 0.8414, 0.4585], ["Cl", "18h", 0.1621, 0.8379, 0.04]], "relaxed_in": "r²SCAN+U+rVV10 (U = 2.7 eV on Mo)", "starting_structure": "a calculated one from the Alexandria database"}, "ground_state": {"method": "r²SCAN+U+rVV10", "program": "dft", "energy_above_hull_meV_per_atom": 0, "magnetic_order": "antiferromagnetic"}, "notes_on_the_results": {"notes": ["Every transition is moved up by 0.02 eV, which makes the least direct gap 3.66 eV, as in HSE06. The band gap in HSE06 is 3.61 eV, and without phonons nothing is absorbed between the two.", "The transition across r²SCAN+U+rVV10's least direct gap is forbidden or nearly so: its Kane energy 2|p|²/m is under 0.01 eV. The first transition at that point whose mean Kane energy is 1 eV or more lies 1.37 eV higher.", "Some polarisation reaches 1 per μm at 3.81 eV, and each has done so by 4.31 eV. But they don't all reach it at once until 4.48 eV. By axis, it is first reached at 3.86 eV across c and 3.81 eV along c.", "Up to 11 eV, the mean ε₂, smoothed by 0.1 eV, has peaks of 2.6 at 5.5 eV, 3.1 at 6.7 eV, 2.9 at 7.7 eV and 3.6 at 8.7 eV.", "The order of its spins splits polarisations that the given structure makes alike, so the spread of the onsets is unsure, and the birefringence may owe something to that order.", "The remaining notes are on the crystal's structure and ground state.", "The spins lie 7.2 Å or more apart and hardly couple, so they would be paramagnetic at all but the lowest temperatures.", "The gap in r²SCAN+U+rVV10 may be too narrow, but a U on Mo or W can also open a gap in a crystal that is really a metal."]}, "run_times": {"this_property": ["HSE06 single point with band energies (40 atoms, 9 k-points, bands at 7 k-points, spin-polarised): 2.2 min on 32 vCPUs (Intel Xeon).", "PBEsol+U single point (40 atoms, 2 k-points, spin-polarised): 25 s on 4 vCPUs (Intel Xeon).", "HSE06 single point (40 atoms, 9 k-points, spin-polarised): 55 s on 32 vCPUs (Intel Xeon).", "r²SCAN+U+rVV10 single point with independent-particle optics (40 atoms, 128 k-points, 364 bands, k·p interpolation between the k-points, spin-polarised): 15 min on 16 vCPUs (Intel Xeon).", "r²SCAN+U+rVV10 single point with independent-particle optics (40 atoms, 128 k-points, 1 k-point for the optics, 114 empty bands, spin-polarised): 8.9 min on 16 vCPUs (Intel Xeon).", "Together these used 8.0 vCPU-hours."]}}